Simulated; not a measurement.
{"formula": "ScZrCuGa", "space_group": "F-43m", "property": "plasma frequency and Fermi velocity", "method": {"name": "r²SCAN", "program": "The DFT code and BoltzTraP2 26.3.1", "known_error": "In our tests on 28 metals, its plasma frequencies missed the measured ones by 13% in the median and were mostly too high, most of all in the magnets Fe and FeSn, at 1.7 and 2.6 times the measured."}, "notes": ["BoltzTraP2 interpolated the bands from 256 irreducible k-points. The sums over the Fermi surface are at 300 K, without spin–orbit coupling. The plasma frequency is Drude's, unscreened. All electrons are taken to have one mean free path λ, which isn't calculated. Correlations that make electrons heavier are left out.", "These are the figures of the magnetic order that is given, and can change much with that order.", "The remaining notes are on the crystal's structure and ground state.", "r²SCAN can give a metal moments that are too large, or that the real one lacks, and can choose the wrong order."], "values": {"plasma_frequency_eV": 2.66, "rms_fermi_velocity_1e5_m_per_s": 3.34, "resistivity_times_mean_free_path_1e-16_ohm_m2": 25.5, "spin_polarisation_of_current_percent": -80}, "structure": {"cell": {"a": 6.6}, "sites": [["Sc", "4a", 0, 0, 0], ["Zr", "4b", 0.5, 0.5, 0.5], ["Cu", "4c", 0.25, 0.25, 0.25], ["Ga", "4d", 0.75, 0.75, 0.75]], "relaxed_in": "r²SCAN", "starting_structure": "a calculated one from the Alexandria database"}, "ground_state": {"method": "r²SCAN", "program": "dft", "energy_above_hull_meV_per_atom": 87, "magnetic_order": "ferromagnetic"}, "notes_on_the_results": {"notes": ["The mean plasma frequency is 0.85 eV for the majority spin and 2.52 eV for the minority spin, which add in squares. In these sums the two spins have 0.14 and 0.30 states per eV and atom, with root-mean-square velocities of 1.90 and 3.82 × 10⁵ m/s. With one relaxation time, the current's spin polarisation is 80%, in favour of the minority spin."]}, "run_times": {"this_property": ["r²SCAN single point with band energies, 3 runs (4 atoms, 14×14×14 k-mesh, spin-polarised): from 25 s (bands at 45 k-points) to 37 s (bands at 256 k-points) on 4 vCPUs (Intel Xeon), summing to 93 s.", "r²SCAN single point with band energies, 2 runs (4 atoms, 14×14×14 k-mesh, bands at 320 k-points, spin-polarised): 8 to 9 s each on 16 vCPUs (AMD EPYC).", "BoltzTraP2, band interpolation and Boltzmann transport, 3 runs (4 atoms, 7 bands): from 6 s (45 irreducible k-points) to 8 s (104 irreducible k-points) on 4 vCPUs (AMD EPYC), summing to 20 s.", "Together these used 12 vCPU-minutes."]}}